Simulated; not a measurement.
{"formula": "CaV5O7", "space_group": "P2_1/c", "property": "Bader charges", "method": {"name": "r²SCAN+U (U = 1 eV on V), with Bader's analysis of the density", "program": "our DFT code", "known_error": "In our tests on over 100 crystals, our DFT code's and VASP's mean charges of an element differed by 0.01 e in the median, and by about 0.3 e at most, in perchlorates, where our DFT code's match a calculation with all the electrons."}, "notes": ["Sites are numbered by element in the order of the structure's list, and are given only where an element's atoms differ by 0.05 e or more.", "A Bader charge is not an oxidation state: in a salt it's usually smaller, and in an alloy it also counts how the atoms share the space.", "Our own script averages the atoms' charges, and gives any maximum of the density on a bond between two like atoms of a non-metal or metalloid to those atoms.", "The remaining notes are on the crystal's structure and ground state.", "In our tests on oxides, the gap in r²SCAN with a U missed measured ones by 0.5 eV on average, and was about as often too wide as too narrow.", "r²SCAN+U can choose the wrong magnetic order, or give one to a crystal that really has none.", "With a U, an order of the d orbitals can distort a crystal far more than it really does."], "caution": "The crystal's structure or ground state is in some doubt; see the notes after the results.", "values": {"mean_charges_e": {"Ca": 1.56, "V": 1.66, "O": -1.41}, "charges_of_unlike_sites_e": {"V1": 1.56, "V2": 1.53, "V3": 1.79, "V4": 1.87, "V5": 1.54, "O1": -1.37, "O2": -1.37, "O3": -1.48, "O4": -1.47, "O5": -1.44, "O6": -1.44, "O7": -1.3}, "mean_basin_volumes_Å3": {"Ca": 10.7, "V": 8.8, "O": 11.5}}, "structure": {"cell": {"a": 5.256, "b": 17.794, "c": 6.066, "beta": 107.5}, "sites": [["Ca", "4e", 0.0778, 0.2497, 0.14], ["V", "4e", 0.041, 0.0739, 0.3832], ["V", "4e", 0.047, 0.0735, 0.8862], ["V", "4e", 0.4179, 0.6484, 0.4828], ["V", "4e", 0.4233, 0.6526, 0.9841], ["V", "4e", 0.4991, 0.001, 0.7495], ["O", "4e", 0.1591, 0.6725, 0.1683], ["O", "4e", 0.16, 0.6711, 0.6745], ["O", "4e", 0.2337, 0.5373, 0.4342], ["O", "4e", 0.2338, 0.5378, 0.934], ["O", "4e", 0.32, 0.109, 0.7029], ["O", "4e", 0.3244, 0.1081, 0.2105], ["O", "4e", 0.4237, 0.2499, 0.9817]], "relaxed_in": "r²SCAN+U (U = 1 eV on V)", "starting_structure": "a calculated one from the Materials Project"}, "ground_state": {"method": "r²SCAN+U", "program": "our DFT code", "energy_above_hull_meV_per_atom": 17, "magnetic_order": "antiferromagnetic"}, "notes_on_the_results": {"notes": ["The remaining notes are on the crystal's structure and ground state.", "The crystal's structure is within 0.1 Å of space group P2_1/m.", "The crystal's relaxation began in space group Cm with 26 atoms in the primitive cell, and didn't keep that symmetry."]}, "run_times": {"this_property": ["Our DFT code, r²SCAN+U single point with Bader charges (52 atoms, 192 k-points, spin-polarised): 16 min on 32 vCPUs (AMD EPYC)."]}}